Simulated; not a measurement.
{"formula": "TiTaS3", "space_group": "P2_1/m", "property": "plasma frequency and Fermi velocity", "method": {"name": "r²SCAN", "program": "The DFT code and BoltzTraP2 26.3.1", "known_error": "In our tests on 28 metals, its plasma frequencies missed the measured ones by 13% in the median and were mostly too high, most of all in the magnets Fe and FeSn, at 1.7 and 2.6 times the measured."}, "notes": ["BoltzTraP2 interpolated the bands from 315 irreducible k-points. The sums over the Fermi surface are at 300 K, without spin–orbit coupling. The plasma frequency is Drude's, unscreened. All electrons are taken to have one mean free path λ, which isn't calculated. Correlations that make electrons heavier are left out."], "structure": {"cell": {"a": 6.146, "b": 3.354, "c": 8.853, "beta": 103.88}, "sites": [["Ti", "2e", 0.2234, 0.25, 0.4951], ["Ta", "2e", 0.3774, 0.25, 0.8608], ["S", "2e", 0.5291, 0.25, 0.3365], ["S", "2e", 0.7669, 0.25, 0.9909], ["S", "2e", 0.9874, 0.25, 0.6762]], "relaxed_in": "r²SCAN", "starting_structure": "a calculated one from the Alexandria database"}, "values": {"plasma_frequency_eV": 2.48, "rms_fermi_velocity_1e5_m_per_s": 3.32, "resistivity_times_mean_free_path_1e-16_ohm_m2": 27.8, "lowest_plasma_frequency_eV": 2.13, "highest_plasma_frequency_eV": 2.68, "resistivity_times_mean_free_path_along_best_axis_1e-16_ohm_m2": 22.8, "resistivity_times_mean_free_path_along_worst_axis_1e-16_ohm_m2": 37.1}, "ground_state": {"method": "r²SCAN", "program": "dft", "energy_above_hull_meV_per_atom": 106, "magnetic_order": "none"}, "notes_on_the_results": {"notes": ["The plasma frequency is 2.68 eV normal to the bc plane, 2.58 along b and 2.13 along c, with a root mean square of 2.48. On their own k-mesh, these sums have 0.38 states per eV and atom at the Fermi level.", "The resistivity times λ is 22.8 × 10⁻¹⁶ Ω m² normal to the bc plane, 26.8 along b and 37.1 along c, with a harmonic mean of 27.8."]}, "run_times": {"this_property": ["r²SCAN single point with band energies, 3 runs (10 atoms, 280 k-points): from 8 s (bands at 124 k-points) to 11 s (bands at 320 k-points) on 16 vCPUs (AMD EPYC), summing to 30 s.", "BoltzTraP2, band interpolation and Boltzmann transport, 2 runs (10 atoms, 7 bands): 3 s (124 irreducible k-points) and 3 s (315 irreducible k-points) on 4 vCPUs (AMD EPYC).", "Together these used 8.4 vCPU-minutes."]}}